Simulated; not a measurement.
{"subject": "A step of wet etching: the Ti–O bond of Ti(OH)₃–OSi(OH)₃, attacked in water by HF₂⁻, with 3 further water molecules", "context": "The cluster is a free molecule that stands for one site of a silicate of Ti, with no lattice to hold it. A metal starts with at most four neighbours here, fewer than it has in many solids, and so may react far more easily than its film. Its levels include its uptake of water, which is taken to be fast, so they aren't like for like with a nonmetal's. It can take up only the case's own few waters, which it shares with any second metal, so it may still have too few. The etchant is met in buffered and dilute HF. Clusters and etchants are crossed systematically, so this needn't be a workable etch, and one step's rate isn't a film's etch rate.", "cluster_smiles": "O[Si](O)(O)[O:2][Ti:1]([OH])([OH])[OH]", "etchant_smiles": "[F-:3].F", "numbered_atoms": "1 is the centre, 2 leaves it, and 3 or an atom like it attacks. Protons on N, O, S and halogens are free to move, so the names are of the starting forms.", "total_charge": -1, "method": {"search": "A learned potential (OrbMol-v2), with a correction for the solvent that we fitted to DFT, searched at random for the complexes, intermediates and saddles, with protons passing directly or by way of the other molecules. It kept only paths on which the named etchant breaks the named bond, though a water may bind the centre too, and which leave the cluster's other bonds whole. So an attack by another of the molecules, on another bond or on a capping group may be faster. It also left out structures with a further bridge to a metal, which can be much lower. Most of that search ran on a quicker network that we taught to copy the potential, which then refined the lowest. A second search tried more of the waters on each metal, and other ways of sharing them and their protons, at the minima and saddles of the likelier paths, and a third did so again at those that then seemed to decide the barrier. DFT converged those that seemed clearly lower, and ωB97M-V chose among them. B3LYP-D4 binds each of a metal's ligands about 10 kJ/mol more weakly than ωB97M-V. That, and its liking for H₃O⁺, were then allowed for in choosing those forms, the paths and the side wells. All structures are closed shells, so no path by way of radicals, or of the solid's own electrons and holes, was searched.", "structures_and_vibrations": "B3LYP-D4 in PySCF, in a C-PCM continuum of water with SMD's radii (but at least 2 Å for metals), then converged the lowest candidates, followed each saddle downhill to both its ends by relaxations in short steps, and gave the vibrations, by differences of its forces. Its basis is def2-SVP on H to F, and def2-TZVP on heavier atoms without the main groups' f functions, with diffuse functions on N, chalcogens and halogens. Every structure, vibration and energy here is from DFT or beyond. ", "energies": "Final energies are single points by PySCF, in the def2-TZVPD basis with density fitting, in SMD's continuum of water at 25 °C, with SMD18's radii for Br and I and at least 2 Å for each metal. Elements past Kr have def2's scalar-relativistic core potentials, and there is no other relativity, no spin–orbit coupling and no counterpoise correction. The second continuum is C-PCM, with 1.2 times the van der Waals radii (1.32 Å for H, and at least 2.4 Å for metals) and no surface tensions. The values in a vacuum are on the same structures. There most ions with two or more negative charges don't bind their last electrons, which only the basis holds in. CCSD(T) is a composite estimate of its basis limit in a vacuum, with ωB97M-V's solvation energy added: Hartree–Fock in quadruple zeta, MP2's correlation extrapolated from triple and quadruple zeta (both by PySCF), and Psi4's DLPNO-CCSD(T) less its local MP2 in triple zeta, with its normal cut-offs, but for a tight one on pairs and looser ones on triples. The bases are jun-cc-pV(n+d)Z for H, B to F and Al to Cl, cc-pwCVnZ for the d block, and aug-cc-pwCVnZ less its highest diffuse shell for the heavier p block, with core potentials from Cu on. The d block's outer cores and the heavier p block's d shells are correlated, and other cores are frozen. On 14 small reactions of ours, the local approximation was 0.014 eV (0.6% of their mean size) from canonical CCSD(T) on average, and at most 0.04 eV (3%), and bound every complex a little too weakly.", "charges_and_bond_orders": "Charges, Wiberg's bond orders (both in intrinsic atomic orbitals) and frontier levels are ωB97M-V's in SMD. Atoms are numbered by their lines in that point's own structure, and angles are in degrees.", "free_energies": "A free energy adds to each method's energy the zero-point and thermal terms of a rigid rotor and harmonic oscillator, with Grimme's free-rotor entropy for soft modes, at 1 mol/L. Each state is the lowest arrangement that was found for it, with no symmetry number or entropy of conformers, so values are for one bond. Changes of conformer and of hydrogen bonds, the moves of protons away from an intermediate's centre or within the reactants' and products' complexes, and a metal's uptake of water are all taken to be fast.", "barriers_and_rates": "The barrier is the largest rise in free energy along the path, from the separate reactants, their complex, or any intermediate that is reached before that rise's top. B3LYP-D4, with estimated thermal terms, judges which minima off the path are so reached. But where such a minimum seemed deep enough to raise the barrier, and its way in lay within about 30 kJ/mol of that top, ωB97M-V at 25 °C settles it for all methods. Every method's barrier is along the path that is lowest by ωB97M-V, which needn't be its own lowest. Rates are Eyring's, with no tunnelling or recrossing. The continuum is that of pure water at 25 °C at every temperature, which is a rough stand-in for a hot or concentrated bath, and its own entropy is counted in the energy. Bringing molecules together costs a gas's entropy here, so a barrier from the separate reactants probably grows too fast with temperature, by roughly 15 kJ/mol in 100 K, and these rates give no reliable activation energy."}, "known_errors": "These calculations missed their check against measurements, in every method. On 31 measured rates of molecules in water, ωB97M-V's barriers are 13 kJ/mol (17%) off on average, which is over a hundredfold in rate. It orders 49 of 53 clearly different pairs of molecules' rates rightly, but its differences are about as far off as the measured ones are large. Against 19 etch rates of Si, Ge and their compounds, each taken as one site's barrier, it's 27 kJ/mol (30%) off, and orders only 16 of 21 clear pairs rightly, so it doesn't predict selectivities. Its 22 activation energies are 30 kJ/mol (51%) too low on average. No molecule tested an oxidation, fluoride's attack on Si, or any bond of Si or Ge but Si–O, and nothing tested HfO₂, ZrO₂, a low-k film or any III–V compound but AlN. For metals, ωB97M-V's barriers are 15 kJ/mol (29%) too low on average for eight exchanges on dissolved Al and Ga. Against nine etch rates of metals' oxides they are 44 (54%) too low, and order only 8 of 14 clear pairs rightly. In our own tests, three new searches in place of the one, with an earlier and less thorough way of following them up, moved 102 barriers by 4 kJ/mol (6%) on average, 13 of them by over 10, and by at most 26. Converging and vibrating the structures again in a triple-zeta basis on every atom moved 21 smaller cases' barriers by 1.2 kJ/mol (1.4%) on average, and by at most 4. The forces leave out the grid's response. Adding it, on a finer grid, moved 34 structures' free energies by 0.3 kJ/mol on average (0.4% of a typical barrier), and by at most 3.", "separate_reactants": {"about": "The zero of every level is the cluster alone at 1 mol/L, and the etchant together with its waters at 1 mol/L, each in the continuum. Its metal has taken up no more water there, so the other levels include any that it then binds. The etchant's waters are arranged as in a further search, for forms with fewer hydrogen bonds, whose softer vibrations lower the free energy. ", "cluster": {"centre": "Ti6", "centre's_charge": 1.55, "centre's_neighbours": [{"atoms": "Ti6–O5", "group": "O(Si), which leaves", "length_ang": 1.827, "bond_order": 0.88, "charge": -0.91, "hydrogen_bonds_accepted": 0}, {"atoms": "Ti6–O7", "group": "OH", "length_ang": 1.817, "bond_order": 0.98, "charge": -0.79, "hydrogen_bonds_accepted": 0, "angle_from_the_leaving_atom": 112}, {"atoms": "Ti6–O8", "group": "OH", "length_ang": 1.827, "bond_order": 0.93, "charge": -0.79, "hydrogen_bonds_accepted": 1, "angle_from_the_leaving_atom": 101}, {"atoms": "Ti6–O9", "group": "OH", "length_ang": 1.805, "bond_order": 1.03, "charge": -0.77, "hydrogen_bonds_accepted": 0, "angle_from_the_leaving_atom": 113}], "highest_filled_eV": -11.263, "lowest_empty_eV": 0.496}, "etchant_with_its_waters": {"molecules": "HF₂⁻ + 3 H₂O", "highest_filled_eV": -11.33, "imaginary_modes_counted_as_real_per_cm": ["52i"]}}, "mechanism": "binding first: the metal takes a new group, beside its waters or in place of one, and the bond breaks afterwards", "lowest_path_found": [{"point": "the reactants' complex", "molecules": "SiTiH₁₁O₉⁺ + 2 F⁻ + H₂O", "free_energy_at_25_C_kJ_per_mol": {"ωB97M-V": -1.7, "PBE0-D3(BJ)": 3.3, "r²SCAN-D4": -15.8, "LC-ωPBE-D3(BJ)": 5.5, "ωB97M-V in C-PCM": -10.7}, "energy_without_thermal_terms_by_ωB97M-V_kJ_per_mol": -103.7, "centre": "Ti6", "centre's_charge": 1.48, "centre's_neighbours": [{"atoms": "Ti6–O5", "group": "O(Si), which leaves", "length_ang": 1.838, "bond_order": 0.9, "charge": -0.89, "hydrogen_bonds_accepted": 0}, {"atoms": "Ti6–O7", "group": "OH", "length_ang": 1.785, "bond_order": 1.15, "charge": -0.73, "hydrogen_bonds_accepted": 0, "angle_from_the_leaving_atom": 103}, {"atoms": "Ti6–O9", "group": "OH₂", "length_ang": 2.219, "bond_order": 0.27, "charge": -0.75, "hydrogen_bonds_accepted": 0, "angle_from_the_leaving_atom": 87}, {"atoms": "Ti6–O12", "group": "OH₂", "length_ang": 2.225, "bond_order": 0.26, "charge": -0.71, "hydrogen_bonds_accepted": 0, "angle_from_the_leaving_atom": 161}, {"atoms": "Ti6–O13", "group": "OH₂", "length_ang": 2.142, "bond_order": 0.34, "charge": -0.76, "hydrogen_bonds_accepted": 0, "angle_from_the_leaving_atom": 90}, {"atoms": "Ti6–O14", "group": "OH", "length_ang": 1.841, "bond_order": 0.97, "charge": -0.78, "hydrogen_bonds_accepted": 0, "angle_from_the_leaving_atom": 103}]}, {"point": "saddle 1", "what": "Between the two ends of its descents, Ti6–F10 forms.", "unstable_mode_per_cm": "99i", "that_mode_mostly_changes": ["Ti6–F10"], "free_energy_at_25_C_kJ_per_mol": {"ωB97M-V": 16.3, "PBE0-D3(BJ)": 12.8, "r²SCAN-D4": 1.7, "LC-ωPBE-D3(BJ)": 23.9, "ωB97M-V in C-PCM": 4.7}, "energy_without_thermal_terms_by_ωB97M-V_kJ_per_mol": -73.3, "centre": "Ti6", "centre's_charge": 1.51, "centre's_neighbours": [{"atoms": "Ti6–O5", "group": "O(Si), which leaves", "length_ang": 1.826, "bond_order": 0.86, "charge": -0.92, "hydrogen_bonds_accepted": 0}, {"atoms": "Ti6–O7", "group": "OH", "length_ang": 1.839, "bond_order": 0.89, "charge": -0.81, "hydrogen_bonds_accepted": 1, "angle_from_the_leaving_atom": 109}, {"atoms": "Ti6–O8", "group": "OH", "length_ang": 1.835, "bond_order": 0.95, "charge": -0.81, "hydrogen_bonds_accepted": 0, "angle_from_the_leaving_atom": 117}, {"atoms": "Ti6–O9", "group": "OH", "length_ang": 1.802, "bond_order": 1.06, "charge": -0.78, "hydrogen_bonds_accepted": 0, "angle_from_the_leaving_atom": 103}, {"atoms": "Ti6–F10", "group": "F", "length_ang": 2.75, "bond_order": 0.07, "charge": -0.62, "hydrogen_bonds_accepted": 2, "angle_from_the_leaving_atom": 77}]}, {"point": "intermediate 1", "what": "an intermediate with the bond whole, and a new group other than water on the metal", "molecules": "SiTiH₉O₈F + F⁻ + 2 H₂O", "free_energy_at_25_C_kJ_per_mol": {"ωB97M-V": -26.8, "PBE0-D3(BJ)": -17.3, "r²SCAN-D4": -33.6, "LC-ωPBE-D3(BJ)": -20.8, "ωB97M-V in C-PCM": -34.6}, "energy_without_thermal_terms_by_ωB97M-V_kJ_per_mol": -131.6, "centre": "Ti6", "centre's_charge": 1.43, "centre's_neighbours": [{"atoms": "Ti6–O5", "group": "O(Si), which leaves", "length_ang": 1.878, "bond_order": 0.76, "charge": -0.95, "hydrogen_bonds_accepted": 0}, {"atoms": "Ti6–O7", "group": "OH₂", "length_ang": 2.121, "bond_order": 0.35, "charge": -0.75, "hydrogen_bonds_accepted": 0, "angle_from_the_leaving_atom": 91}, {"atoms": "Ti6–O8", "group": "OH₂", "length_ang": 2.225, "bond_order": 0.26, "charge": -0.71, "hydrogen_bonds_accepted": 0, "angle_from_the_leaving_atom": 159}, {"atoms": "Ti6–O9", "group": "O", "length_ang": 1.671, "bond_order": 1.75, "charge": -0.72, "hydrogen_bonds_accepted": 1, "angle_from_the_leaving_atom": 104}, {"atoms": "Ti6–F10", "group": "F", "length_ang": 1.867, "bond_order": 0.65, "charge": -0.59, "hydrogen_bonds_accepted": 0, "angle_from_the_leaving_atom": 97}, {"atoms": "Ti6–O12", "group": "OH₂", "length_ang": 2.522, "bond_order": 0.13, "charge": -0.79, "hydrogen_bonds_accepted": 0, "angle_from_the_leaving_atom": 86}]}, {"point": "saddle 2", "what": "Between the two ends of its descents, Ti6–F11 forms.", "unstable_mode_per_cm": "84i", "that_mode_mostly_changes": ["Ti6–F11"], "free_energy_at_25_C_kJ_per_mol": {"ωB97M-V": -13.4, "PBE0-D3(BJ)": -8.3, "r²SCAN-D4": -23.2, "LC-ωPBE-D3(BJ)": -8.5, "ωB97M-V in C-PCM": -21.0}, "energy_without_thermal_terms_by_ωB97M-V_kJ_per_mol": -120.9, "centre": "Ti6", "centre's_charge": 1.44, "centre's_neighbours": [{"atoms": "Ti6–O5", "group": "O(Si), which leaves", "length_ang": 1.884, "bond_order": 0.75, "charge": -0.96, "hydrogen_bonds_accepted": 0}, {"atoms": "Ti6–O7", "group": "OH₂", "length_ang": 2.12, "bond_order": 0.34, "charge": -0.74, "hydrogen_bonds_accepted": 0, "angle_from_the_leaving_atom": 91}, {"atoms": "Ti6–O9", "group": "O", "length_ang": 1.663, "bond_order": 1.78, "charge": -0.71, "hydrogen_bonds_accepted": 1, "angle_from_the_leaving_atom": 103}, {"atoms": "Ti6–F10", "group": "F", "length_ang": 1.863, "bond_order": 0.65, "charge": -0.59, "hydrogen_bonds_accepted": 0, "angle_from_the_leaving_atom": 96}, {"atoms": "Ti6–F11", "group": "F", "length_ang": 2.792, "bond_order": 0.07, "charge": -0.69, "hydrogen_bonds_accepted": 3, "angle_from_the_leaving_atom": 80}, {"atoms": "Ti6–O13", "group": "OH₂", "length_ang": 2.16, "bond_order": 0.31, "charge": -0.73, "hydrogen_bonds_accepted": 0, "angle_from_the_leaving_atom": 158}]}, {"point": "intermediate 2", "what": "an intermediate with the bond whole, and a new group other than water on the metal", "molecules": "SiTiH₇O₇F₂⁻ + 3 H₂O", "free_energy_at_25_C_kJ_per_mol": {"ωB97M-V": -54.7, "PBE0-D3(BJ)": -43.8, "r²SCAN-D4": -64.3, "LC-ωPBE-D3(BJ)": -40.9, "ωB97M-V in C-PCM": -68.1}, "energy_without_thermal_terms_by_ωB97M-V_kJ_per_mol": -155.2, "centre": "Ti6", "centre's_charge": 1.54, "centre's_neighbours": [{"atoms": "Ti6–O5", "group": "O(Si), which leaves", "length_ang": 1.867, "bond_order": 0.81, "charge": -0.92, "hydrogen_bonds_accepted": 0}, {"atoms": "Ti6–O7", "group": "OH₂", "length_ang": 2.291, "bond_order": 0.23, "charge": -0.75, "hydrogen_bonds_accepted": 0, "angle_from_the_leaving_atom": 91}, {"atoms": "Ti6–O8", "group": "OH", "length_ang": 1.858, "bond_order": 0.91, "charge": -0.81, "hydrogen_bonds_accepted": 0, "angle_from_the_leaving_atom": 94}, {"atoms": "Ti6–O9", "group": "OH", "length_ang": 1.927, "bond_order": 0.71, "charge": -0.83, "hydrogen_bonds_accepted": 1, "angle_from_the_leaving_atom": 90}, {"atoms": "Ti6–F10", "group": "F", "length_ang": 1.934, "bond_order": 0.52, "charge": -0.6, "hydrogen_bonds_accepted": 1, "angle_from_the_leaving_atom": 91}, {"atoms": "Ti6–F11", "group": "F", "length_ang": 1.887, "bond_order": 0.62, "charge": -0.6, "hydrogen_bonds_accepted": 0, "angle_from_the_leaving_atom": 174}]}, {"point": "saddle 3", "what": "Between the two ends of its descents, H26 moves from O12 to O5.", "unstable_mode_per_cm": "641i", "that_mode_mostly_changes": ["O12–H26", "O5–H26"], "free_energy_at_25_C_kJ_per_mol": {"ωB97M-V": -20.2, "PBE0-D3(BJ)": -25.3, "r²SCAN-D4": -40.0, "LC-ωPBE-D3(BJ)": -20.0, "ωB97M-V in C-PCM": -31.0}, "energy_without_thermal_terms_by_ωB97M-V_kJ_per_mol": -112.9, "centre": "Ti6", "centre's_charge": 1.49, "centre's_neighbours": [{"atoms": "Ti6–O5", "group": "OH(Si), which leaves", "length_ang": 2.088, "bond_order": 0.38, "charge": -0.94, "hydrogen_bonds_accepted": 0}, {"atoms": "Ti6–O7", "group": "OH", "length_ang": 1.969, "bond_order": 0.56, "charge": -0.84, "hydrogen_bonds_accepted": 2, "angle_from_the_leaving_atom": 84}, {"atoms": "Ti6–O8", "group": "O", "length_ang": 1.671, "bond_order": 1.72, "charge": -0.74, "hydrogen_bonds_accepted": 1, "angle_from_the_leaving_atom": 99}, {"atoms": "Ti6–F10", "group": "F", "length_ang": 1.914, "bond_order": 0.54, "charge": -0.6, "hydrogen_bonds_accepted": 1, "angle_from_the_leaving_atom": 84}, {"atoms": "Ti6–F11", "group": "F", "length_ang": 1.879, "bond_order": 0.63, "charge": -0.6, "hydrogen_bonds_accepted": 0, "angle_from_the_leaving_atom": 158}], "other_changing_bonds": [{"atoms": "O5–H26", "length_ang": 1.204, "bond_order": 0.41}, {"atoms": "O12–H26", "length_ang": 1.214, "bond_order": 0.41}]}, {"point": "intermediate 3", "what": "an intermediate with the bond whole, and a new group other than water on the metal", "molecules": "SiTiH₇O₇F₂⁻ + 3 H₂O", "free_energy_at_25_C_kJ_per_mol": {"ωB97M-V": -32.7, "PBE0-D3(BJ)": -20.9, "r²SCAN-D4": -37.3, "LC-ωPBE-D3(BJ)": -24.9, "ωB97M-V in C-PCM": -39.6}, "energy_without_thermal_terms_by_ωB97M-V_kJ_per_mol": -127.8, "centre": "Ti6", "centre's_charge": 1.42, "centre's_neighbours": [{"atoms": "Ti6–O5", "group": "OH(Si), which leaves", "length_ang": 2.58, "bond_order": 0.1, "charge": -0.9, "hydrogen_bonds_accepted": 0}, {"atoms": "Ti6–O7", "group": "OH₂", "length_ang": 2.177, "bond_order": 0.29, "charge": -0.73, "hydrogen_bonds_accepted": 0, "angle_from_the_leaving_atom": 79}, {"atoms": "Ti6–O8", "group": "OH", "length_ang": 1.945, "bond_order": 0.64, "charge": -0.86, "hydrogen_bonds_accepted": 1, "angle_from_the_leaving_atom": 77}, {"atoms": "Ti6–O9", "group": "O", "length_ang": 1.657, "bond_order": 1.86, "charge": -0.74, "hydrogen_bonds_accepted": 0, "angle_from_the_leaving_atom": 176}, {"atoms": "Ti6–F10", "group": "F", "length_ang": 1.912, "bond_order": 0.55, "charge": -0.59, "hydrogen_bonds_accepted": 1, "angle_from_the_leaving_atom": 82}, {"atoms": "Ti6–F11", "group": "F", "length_ang": 1.94, "bond_order": 0.5, "charge": -0.61, "hydrogen_bonds_accepted": 1, "angle_from_the_leaving_atom": 78}]}, {"point": "saddle 4", "what": "Between the two ends of its descents, Ti6–O5 breaks.", "unstable_mode_per_cm": "44i", "that_mode_mostly_changes": ["O5–Ti6"], "free_energy_at_25_C_kJ_per_mol": {"ωB97M-V": -24.9, "PBE0-D3(BJ)": -17.0, "r²SCAN-D4": -31.6, "LC-ωPBE-D3(BJ)": -18.9, "ωB97M-V in C-PCM": -30.8}, "energy_without_thermal_terms_by_ωB97M-V_kJ_per_mol": -121.2, "centre": "Ti6", "centre's_charge": 1.44, "centre's_neighbours": [{"atoms": "Ti6–O5", "group": "OH(Si), which leaves", "length_ang": 3.343, "bond_order": 0, "charge": -0.94, "hydrogen_bonds_accepted": 0}, {"atoms": "Ti6–O7", "group": "OH₂", "length_ang": 2.149, "bond_order": 0.31, "charge": -0.73, "hydrogen_bonds_accepted": 0, "angle_from_the_leaving_atom": 70}, {"atoms": "Ti6–O8", "group": "OH", "length_ang": 1.919, "bond_order": 0.69, "charge": -0.85, "hydrogen_bonds_accepted": 1, "angle_from_the_leaving_atom": 78}, {"atoms": "Ti6–O9", "group": "O", "length_ang": 1.653, "bond_order": 1.86, "charge": -0.74, "hydrogen_bonds_accepted": 0, "angle_from_the_leaving_atom": 169}, {"atoms": "Ti6–F10", "group": "F", "length_ang": 1.935, "bond_order": 0.5, "charge": -0.61, "hydrogen_bonds_accepted": 1, "angle_from_the_leaving_atom": 68}, {"atoms": "Ti6–F11", "group": "F", "length_ang": 1.909, "bond_order": 0.54, "charge": -0.59, "hydrogen_bonds_accepted": 1, "angle_from_the_leaving_atom": 85}]}, {"point": "the products' complex", "molecules": "TiH₅O₄F₂⁻ + SiH₄O₄ + 2 H₂O", "free_energy_at_25_C_kJ_per_mol": {"ωB97M-V": -34.7, "PBE0-D3(BJ)": -25.5, "r²SCAN-D4": -44.7, "LC-ωPBE-D3(BJ)": -27.3, "ωB97M-V in C-PCM": -46.2}, "energy_without_thermal_terms_by_ωB97M-V_kJ_per_mol": -131.4, "centre": "Ti6", "centre's_charge": 1.46, "centre's_neighbours": [{"atoms": "Ti6–O5", "group": "OH(Si), which leaves", "length_ang": 3.967, "bond_order": 0, "charge": -0.96, "hydrogen_bonds_accepted": 0}, {"atoms": "Ti6–O7", "group": "OH", "length_ang": 1.937, "bond_order": 0.67, "charge": -0.85, "hydrogen_bonds_accepted": 1}, {"atoms": "Ti6–O8", "group": "OH₂", "length_ang": 2.503, "bond_order": 0.13, "charge": -0.76, "hydrogen_bonds_accepted": 0}, {"atoms": "Ti6–O9", "group": "O", "length_ang": 1.693, "bond_order": 1.6, "charge": -0.74, "hydrogen_bonds_accepted": 2}, {"atoms": "Ti6–F10", "group": "F", "length_ang": 1.893, "bond_order": 0.59, "charge": -0.62, "hydrogen_bonds_accepted": 0}, {"atoms": "Ti6–F11", "group": "F", "length_ang": 1.872, "bond_order": 0.65, "charge": -0.59, "hydrogen_bonds_accepted": 0}, {"atoms": "Ti6–O12", "group": "OH₂", "length_ang": 2.215, "bond_order": 0.27, "charge": -0.73, "hydrogen_bonds_accepted": 0}]}], "barrier": {"at_25_C_kJ_per_mol": {"ωB97M-V": 34.6, "PBE0-D3(BJ)": 26.8, "r²SCAN-D4": 32.7, "LC-ωPBE-D3(BJ)": 23.9, "ωB97M-V in C-PCM": 37.3}, "range_over_the_methods_kJ_per_mol": 13.4, "that_range_as_percent_of_ωB97M-V's_barrier": 39, "by_ωB97M-V_it_runs": "from intermediate 2 to saddle 3", "its_parts_by_ωB97M-V_kJ_per_mol": {"energy_in_a_vacuum": 39.2, "the_continuum": 3.1, "zero_point_energy": -8.1, "thermal_enthalpy": -3.0, "minus_T_times_entropy": 3.4}, "the_same_rise_by_the_structures'_B3LYP-D4_kJ_per_mol": 12.8}, "rates": [{"celsius": 25, "barrier_by_ωB97M-V_kJ_per_mol": 34.6, "log10_of_the_rate_per_second_with_1_mol_per_L_of_etchant": {"ωB97M-V": 6.7, "PBE0-D3(BJ)": 8.1, "r²SCAN-D4": 7.1, "LC-ωPBE-D3(BJ)": 8.6, "ωB97M-V in C-PCM": 6.3}}, {"celsius": 80, "barrier_by_ωB97M-V_kJ_per_mol": 35.7, "log10_of_the_rate_per_second_with_1_mol_per_L_of_etchant": {"ωB97M-V": 7.6, "PBE0-D3(BJ)": 8.9, "r²SCAN-D4": 8.0, "LC-ωPBE-D3(BJ)": 7.2, "ωB97M-V in C-PCM": 7.2}}], "net_reaction": {"about": "That bond's reaction with the neutral reagent, between separate molecules in the continuum with no explicit water, each at 1 mol/L but for water, which is pure. Against eight measured equilibria, ωB97M-V's net reactions are 28 kJ/mol (109%) too favourable for the four in which HF replaces a borate's OH, and 6 (47%) off on average for the rest. Against the NBS tables (Wagman et al., J. Phys. Chem. Ref. Data 11, Suppl. 2, 1982), ωB97M-V in SMD hydrates a lone HF 14 kJ/mol (43%) too weakly, and a water 4 kJ/mol (16%) too strongly, which by itself makes the side with HF too high.", "smiles": "F + O[Si](O)(O)[O][Ti]([OH])([OH])[OH] >> O[Si](O)(O)O + [OH][Ti]([OH])([OH])[F]", "free_energy_at_25_C_kJ_per_mol": {"ωB97M-V": -45.2, "PBE0-D3(BJ)": -42.4, "r²SCAN-D4": -47.1, "LC-ωPBE-D3(BJ)": -46.6, "CCSD(T)": -35.7, "ωB97M-V in C-PCM": -42.2}, "energy_without_thermal_terms_by_ωB97M-V_kJ_per_mol": -29.1}, "other_saddles_or_held_points": {"about": "These are the structures' own B3LYP-D4 energies, with no thermal terms, above the reactants' complex. None is on the paths above.", "list": [{"between": ["intermediate 1", "an intermediate with the bond whole, and a new group other than water on the metal"], "is_a_saddle": true, "energy_kJ_per_mol": 6.6, "changing_bonds_ang": ["O–Ti 2.10", "O–H 1.19", "F–H 1.17"]}, {"between": ["the products' complex", "an intermediate with the bond whole, and a new group other than water on the metal"], "is_a_saddle": true, "energy_kJ_per_mol": 8.7, "changing_bonds_ang": ["O–Ti 2.75"]}, {"between": ["intermediate 3", "intermediate 1"], "is_a_saddle": true, "energy_kJ_per_mol": 20.5, "changing_bonds_ang": ["O–H 1.34", "Ti–F 2.33", "F–H 1.27", "O–H 1.10", "O–H 1.10"]}]}, "starts_in_the_search": 9292, "series": ["M(OH)₃–OSi(OH)₃, in which what changes is the element M", "Ti(OH)₃–OSi(OH)₃ with each etchant"], "structures_ang": {"the separate cluster": ["O 0.521 -0.227 -2.953", "Si -0.075 0.520 -1.628", "O 0.066 2.094 -2.047", "O -1.636 0.092 -1.358", "O 0.772 0.167 -0.277", "Ti 0.505 -0.461 1.419", "O 1.384 -2.027 1.698", "O -1.304 -0.715 1.428", "O 1.057 0.700 2.686", "H 0.491 -1.194 -2.992", "H -0.253 2.767 -1.428", "H -1.828 -0.224 -0.451", "H 1.195 -2.852 1.221", "H -1.922 -0.311 2.059", "H 1.029 1.670 2.623"], "the reactants' complex": ["O 2.459 -0.719 1.357", "Si 1.002 -0.691 2.097", "O 0.291 -2.157 2.185", "O 1.258 -0.278 3.667", "O 0.013 0.370 1.350", "Ti -0.924 0.926 -0.130", "O 0.251 1.986 -0.955", "O 2.658 1.479 -1.938", "O -2.460 -0.567 0.447", "F -1.210 -2.742 0.175", "F 2.316 -0.956 -1.196", "O -2.238 0.887 -1.925", "O -0.216 -0.787 -1.202", "O -2.073 2.196 0.545", "H 2.456 -0.818 0.358", "H -0.292 -2.438 1.421", "H 1.830 0.483 3.845", "H -0.539 -1.643 -0.802", "H 2.630 0.516 -1.667", "H 3.372 1.876 -1.416", "H 1.174 1.852 -1.324", "H -2.477 1.763 -2.269", "H -1.841 0.406 -2.670", "H 0.791 -0.859 -1.249", "H -2.098 -1.507 0.385", "H -2.883 1.964 1.026", "H -3.249 -0.541 -0.115"], "saddle 1": ["O -1.764 0.331 -1.468", "Si -2.032 -0.243 0.035", "O -3.032 0.843 0.772", "O -2.779 -1.692 -0.053", "O -0.651 -0.387 0.876", "Ti 1.101 0.011 1.199", "O 1.910 0.519 -0.373", "O 2.026 -1.158 2.268", "O 1.013 1.543 2.144", "F 1.222 -2.493 0.068", "F -0.821 -3.518 -0.198", "O 2.413 -1.550 -2.080", "O -0.975 3.090 1.079", "O 0.102 2.311 -1.392", "H -1.125 1.082 -1.554", "H -3.341 0.641 1.668", "H -2.157 -2.455 -0.121", "H 2.187 -0.148 -1.054", "H 2.063 -2.045 1.865", "H 0.297 2.181 1.870", "H 0.130 -3.032 -0.068", "H 2.006 -2.067 -1.342", "H 3.334 -1.847 -2.125", "H -1.765 2.519 1.100", "H -0.623 2.981 0.167", "H 0.386 2.831 -2.158", "H 0.874 1.750 -1.127"], "intermediate 1": ["O 2.185 -0.143 1.433", "Si 0.735 0.255 2.068", "O 0.763 -0.354 3.605", "O 0.591 1.885 2.218", "O -0.485 -0.351 1.199", "Ti -1.369 -0.692 -0.422", "O 0.410 -0.331 -1.518", "O -1.905 -1.717 -2.323", "O -2.099 0.760 -0.810", "F -2.753 -1.736 0.273", "F 2.183 -1.838 -0.498", "O -0.178 -2.915 -0.379", "O 1.280 2.208 -1.444", "O -0.835 2.929 0.128", "H 2.212 -0.827 0.700", "H 0.046 -0.086 4.198", "H 0.079 2.340 1.506", "H 0.732 0.613 -1.506", "H -1.502 -2.602 -2.339", "H -1.580 -1.272 -3.122", "H 1.185 -0.896 -1.209", "H 0.785 -2.664 -0.353", "H -0.359 -3.342 0.471", "H 2.081 2.225 -0.897", "H 0.581 2.622 -0.884", "H -1.371 3.736 0.121", "H -1.412 2.193 -0.215"], "saddle 2": ["O -2.220 -0.482 -2.142", "Si -2.181 0.562 -0.877", "O -1.576 2.030 -1.291", "O -3.780 0.750 -0.520", "O -1.317 -0.057 0.341", "Ti 0.298 -0.121 1.308", "O 1.393 -0.334 -0.494", "O 2.484 3.047 1.376", "O 0.335 -1.678 1.892", "F -0.246 1.004 2.690", "F 0.774 2.120 -0.288", "O 0.025 -2.035 -2.043", "O 2.260 0.482 1.981", "O -0.428 -3.598 0.099", "H -1.433 -1.074 -2.223", "H -0.651 2.177 -0.937", "H -4.022 1.498 0.045", "H 0.956 -0.920 -1.172", "H 2.056 3.633 2.018", "H 1.782 2.834 0.695", "H -0.184 -2.938 0.798", "H -0.157 -2.704 -1.326", "H 0.422 -2.519 -2.783", "H 2.445 1.461 1.859", "H 3.002 0.014 1.565", "H 1.337 0.607 -0.801", "H -1.374 -3.763 0.229"], "intermediate 2": ["O -1.529 2.540 1.690", "Si -0.917 1.044 1.382", "O -1.882 -0.058 2.110", "O 0.564 0.995 2.096", "O -0.786 0.754 -0.199", "Ti -0.181 0.150 -1.859", "O 1.615 -0.887 -0.887", "O -1.487 1.066 -2.812", "O -1.022 -1.556 -1.546", "F 1.174 1.528 -1.920", "F 0.560 -0.566 -3.440", "O 2.355 2.124 0.421", "O -1.302 -2.432 0.932", "O 1.289 -1.754 1.654", "H -2.387 2.768 1.303", "H -1.787 -0.982 1.764", "H 1.282 1.428 1.560", "H 1.516 -1.234 0.041", "H -1.479 0.981 -3.779", "H -0.800 -2.247 -2.188", "H 1.117 -0.862 2.021", "H 1.940 1.980 -0.462", "H 2.435 3.085 0.515", "H -1.834 -3.241 0.970", "H -1.236 -2.173 -0.036", "H 2.388 -0.303 -0.862", "H 0.396 -2.147 1.531"], "saddle 3": ["O -0.555 0.334 -2.830", "Si 0.398 -0.762 -2.094", "O -0.255 -2.192 -2.566", "O 1.962 -0.652 -2.575", "O 0.373 -0.590 -0.463", "Ti 1.601 0.384 0.918", "O 0.183 1.750 0.891", "O 1.394 -0.631 2.228", "O -0.610 -2.281 2.862", "F 3.030 -0.243 -0.190", "F 2.764 1.703 1.581", "O -1.659 -1.332 0.618", "O -0.460 2.680 -1.549", "O -2.388 1.123 1.241", "H -0.540 1.247 -2.428", "H 0.236 -3.002 -2.365", "H 2.583 -0.526 -1.821", "H 0.198 -1.719 2.702", "H -2.895 1.562 0.541", "H -0.302 -3.198 2.800", "H 0.383 2.503 1.467", "H -1.364 -1.768 1.472", "H -2.080 -0.459 0.881", "H -0.186 2.382 -0.637", "H 0.262 3.246 -1.860", "H -0.635 -0.976 0.071", "H -1.441 1.418 1.107"], "intermediate 3": ["O -0.003 1.163 -3.017", "Si -0.283 1.458 -1.426", "O -1.870 1.630 -1.115", "O 0.593 2.808 -1.163", "O 0.200 0.219 -0.458", "Ti -0.794 -0.702 1.738", "O -1.031 -2.425 0.429", "O -2.357 0.016 0.832", "O -1.474 -1.371 3.092", "F -0.199 0.991 2.397", "F 1.020 -1.385 1.811", "O 0.855 -3.044 -1.376", "O 0.769 3.290 1.481", "O 2.522 -1.138 -0.300", "H -0.508 0.452 -3.438", "H -2.190 1.036 -0.359", "H 0.679 3.071 -0.208", "H -0.331 -2.635 -0.254", "H 1.580 -2.417 -1.154", "H 3.442 -0.840 -0.232", "H 1.121 -0.126 -0.537", "H -3.200 -0.010 1.306", "H 0.571 -2.795 -2.269", "H 0.401 2.456 1.860", "H 0.173 3.991 1.786", "H 2.187 -1.274 0.620", "H -1.875 -2.418 -0.048"], "saddle 4": ["O 0.462 2.831 -1.125", "Si -0.558 1.709 -1.719", "O -0.532 2.042 -3.329", "O -2.105 1.843 -1.196", "O -0.100 0.187 -1.355", "Ti -1.187 -0.643 1.696", "O -1.275 -2.345 0.386", "O 0.692 -1.014 1.809", "O -1.881 -1.281 3.054", "F -2.639 -0.088 0.544", "F -0.922 1.203 2.102", "O 0.871 -3.135 -0.979", "O 1.231 2.589 1.433", "O 2.155 -0.794 -0.342", "H 0.757 2.766 -0.177", "H -1.185 1.600 -3.891", "H -2.383 1.161 -0.536", "H -0.460 -2.647 -0.112", "H 1.514 -2.403 -0.839", "H 3.027 -0.387 -0.232", "H 0.823 -0.047 -1.088", "H 1.004 -1.616 2.501", "H 1.287 -3.919 -0.588", "H 0.451 2.095 1.782", "H 1.225 3.439 1.899", "H 1.724 -0.837 0.564", "H -1.998 -2.310 -0.260"], "the products' complex": ["O -2.235 1.350 -3.202", "Si -1.319 0.577 -2.084", "O -1.792 0.914 -0.540", "O 0.190 1.140 -2.354", "O -1.463 -1.033 -2.274", "Ti 1.346 -1.361 0.509", "O 0.132 -2.323 -0.653", "O 0.652 -3.243 2.006", "O 1.659 -0.011 -0.463", "F 1.956 -0.815 2.217", "F 2.846 -2.438 0.203", "O -0.526 -0.549 1.371", "O -0.947 3.230 0.440", "O 1.639 2.444 0.705", "H -3.187 1.175 -3.220", "H -1.549 1.816 -0.179", "H -0.317 -3.090 -0.266", "H 1.675 1.534 0.308", "H 1.146 -3.143 2.835", "H -0.878 -1.588 -1.665", "H -1.314 3.429 1.315", "H -0.330 0.077 2.085", "H -1.061 -0.041 0.707", "H 0.002 2.983 0.603", "H 0.900 -4.121 1.676", "H 0.850 0.762 -1.707", "H 1.921 2.326 1.625"]}, "run_times": ["search by a learned potential (OrbMol-v2) plus a model of solvation (27 atoms): 589 s on 32 vCPUs (AMD EPYC).", "convergence of saddles, with the descents to their ends, by B3LYP-D4 in C-PCM water, in PySCF, 10 runs (27 atoms): 528 to 1,132 s each on 16 vCPUs (AMD EPYC).", "relaxation of the lowest candidates by B3LYP-D4 in C-PCM water, in PySCF, 10 runs (27 atoms): 58 to 948 s each on 16 vCPUs (AMD EPYC, Intel Xeon).", "search by a learned potential (OrbMol-v2) plus a model of solvation, 5 runs (12 to 27 atoms): 138 to 2,682 s each on 16 vCPUs (AMD EPYC).", "vibrations by B3LYP-D4 in C-PCM water, in PySCF, 14 runs (27 atoms): 557 to 854 s each on 32 vCPUs (AMD EPYC, Intel Xeon).", "def2-TZVPD single points in PySCF, in four functionals in SMD water, and in ωB97M-V also in C-PCM and a vacuum, 19 runs (27 atoms): 667 to 1,209 s each on 8 vCPUs (AMD EPYC, Intel Xeon).", "relaxation of the lowest candidates by B3LYP-D4 in C-PCM water, in PySCF (15 atoms): 236 s on 8 vCPUs (AMD EPYC).", "vibrations by B3LYP-D4 in C-PCM water, in PySCF (15 atoms): 231 s on 16 vCPUs (AMD EPYC).", "relaxation of the lowest candidates by B3LYP-D4 in C-PCM water, in PySCF, 7 runs (2 to 12 atoms): 12 to 130 s each on 4 vCPUs (AMD EPYC, Intel Xeon).", "vibrations by B3LYP-D4 in C-PCM water, in PySCF, 6 runs (2 to 12 atoms): 7 to 189 s each on 4 vCPUs (AMD EPYC, Intel Xeon).", "def2-TZVPD single points in PySCF, in four functionals in SMD water, and in ωB97M-V also in C-PCM and a vacuum, 6 runs (2 to 15 atoms): 11 to 328 s each on 4 vCPUs (AMD EPYC, Intel Xeon).", "search by a learned potential (OrbMol-v2) plus a model of solvation, 3 runs (2 to 9 atoms): 11 to 208 s each on 4 vCPUs (AMD EPYC)."]}